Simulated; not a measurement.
{"formula": "RaSi4O9", "space_group": "P-6c2", "property": "spin–orbit splittings at the band edges", "method": {"name": "r²SCAN with spin–orbit coupling", "program": "dft", "known_error": "In our tests on 11 semiconductors with no atom heavier than tellurium, r²SCAN's split-off energies were typically 5% under the measured ones (in Carrier and Wei, arXiv:cond-mat/0403409), while its gaps are usually too narrow, and its spin splittings have had only one test against measurement (Sakano et al., arXiv:1205.3005)."}, "notes": ["The bands, and so the gap, were made self-consistent with spin–orbit coupling, with no atom moved.", "The remaining notes are on the crystal's structure and ground state.", "Nearly all the compounds of Ra from which the hull is built are copies of like elements' compounds, so a missing competing phase is likelier than usual.", "The gap in r²SCAN is typically 20 to 30% too narrow, by our tests."], "values": {"r²SCAN_gap_without_the_coupling_eV": 4.95, "r²SCAN_gap_with_the_coupling_eV": 4.96, "valence_top_at": "K", "conduction_bottom_at": "Γ", "valence_spin_splitting_meV": 3, "conduction_spin_splitting_meV": 0, "conduction_spin_splitting_coefficient_α_eV_Å": "under 0.05"}, "structure": {"cell": {"a": 6.57, "c": 9.372}, "sites": [["Ra", "2a", 0, 0, 0], ["Si", "2c", "1/3", "2/3", 0], ["Si", "6k", 0.4577, 0.0333, 0.25], ["O", "6k", 0.4045, 0.255, 0.25], ["O", "12l", 0.1104, 0.4439, 0.1076]], "relaxed_in": "r²SCAN", "starting_structure": "a guess, made by putting other elements into another crystal's structure, with its cell estimated from like compounds, by learned potentials and a fit to DFT's volumes"}, "ground_state": {"method": "r²SCAN", "program": "dft", "energy_above_hull_meV_per_atom": 10, "magnetic_order": "none"}, "notes_on_the_results": {"notes": ["Without the coupling, neither edge is a threefold level that lies clear of the other bands, so no split-off energy is given.", "Spins at the valence edge: the band's two branches lie 2.8 meV apart. The edge is a valley away from the k-points at which time reversal makes them meet, so it has no linear coefficient.", "Spins at the conduction edge: the band's two branches lie within 1 meV of each other. Near Γ they have no splitting that is linear in k, or one with a coefficient under 0.05 eV Å."]}, "run_times": {"this_property": ["r²SCAN+SOC single point with band energies (28 atoms, 48 k-points, with a search for the band edges over many further k-points): 6.8 min on 16 vCPUs (Intel Xeon)."]}}